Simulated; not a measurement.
{"formula": "La3Y5O12", "space_group": "P1", "property": "relaxed structure and formation energy", "method": {"name": "r²SCAN", "program": "dft", "known_error": "On oxides and halides in our tests, it missed measured formation enthalpies by 0.07 eV per atom and volumes by 1% on average. Its competing phases and elements may have used any of our builds. Put on one zero, their energies agreed within 0.13 meV per atom in nine of ten, but about one magnetic run in fifty ended in another state."}, "notes": ["A learned potential took the relaxation's first steps, and DFT finished it. No distortion of lower symmetry was looked for, except any that an order of spins or orbitals brings, so the crystal may be unstable against one.", "The hull is built from a list of measured and predicted phases of these elements, in the same method. Most of those were relaxed by a learned potential and then loosely by DFT, which in a few left the potential's cell as it was.", "In our tests the cohesive energies of 22 transition metals missed by 0.4 eV per atom on average, and a compound carries its elements' errors in proportion.", "A label such as La1 counts that element's sites, in the structure's order.", "The formation energy is relative to double hcp La, hcp Y (ferromagnetic in r²SCAN, unlike the real metal; the moments lower that metal by about 40 meV per Y atom) and O₂ molecules.", "The gap in r²SCAN is typically 20 to 30% too narrow, by our tests."], "values": {"formation_energy_eV_per_atom": -3.774, "energy_above_hull_meV_per_atom": 26, "cohesive_energy_eV_per_atom": 7.1, "band_gap_eV": 3.99, "gap_is_direct": false, "least_direct_gap_eV": 4.12, "density_g_per_cm3": 5.4, "volume_Å3_per_atom": 16.2, "magnetic_order": "none", "dimensions_of_bonding": 3, "is_polar": true, "nearest_neighbours_Å": {"Y–O": 2.25, "La–O": 2.35}, "neighbours": {"La1, La2, La3, La4, La5 and La6": "6 O at 2.35 to 2.48 Å", "Y1, Y2, Y3, Y4, Y5, Y6, Y7, Y8, Y9 and Y10": "6 O at 2.25 to 2.37 Å", "O1, O17, O20, O22, O23 and O24": "2 Y at 2.26 to 2.33 Å and 2 La at 2.35 to 2.46 Å", "O2, O6 and O8": "1 Y at 2.28 to 2.29 Å and 3 La at 2.37 to 2.48 Å", "O3, O4, O5, O7, O10, O11, O13, O14, O16 and O18": "3 Y at 2.25 to 2.37 Å and 1 La at 2.36 to 2.48 Å", "O9 and O15": "2 Y at 2.31 to 2.35 Å and 2 La at 2.44 to 2.47 Å", "O12 and O21": "4 Y at 2.27 to 2.37 Å", "O19": "3 Y (1 at 2.31, 1 at 2.32 and 1 at 2.36 Å) and 1 La at 2.43 Å"}, "shortest_distances_of_other_pairs_Å": {"Y–Y": 3.51, "La–Y": 3.59, "La–La": 3.65}, "lowest_mixture_of_other_formulas": [{"formula": "Y2O3", "space_group": "Ia-3", "share_of_atoms": 0.625, "formation_energy_eV_per_atom": -3.871, "structure_is_from": "the Materials Project"}, {"formula": "La2O3", "space_group": "P-3m1", "share_of_atoms": 0.375, "formation_energy_eV_per_atom": -3.683, "structure_is_from": "the Materials Project"}], "energy_above_that_mixture_meV_per_atom": 26}, "structure": {"cell": {"a": 9.408, "b": 9.441, "c": 9.445, "alpha": 109.57, "beta": 109.27, "gamma": 109.32}, "sites": [["La", "1a", 0, 0, 0], ["La", "1a", 0.0273, 0.7492, 0.2207], ["La", "1a", 0.2251, 0.9698, 0.6977], ["La", "1a", 0.2866, 0.4686, 0.254], ["La", "1a", 0.5058, 0.9419, 0.4379], ["La", "1a", 0.7777, 0.4645, 0.7449], ["Y", "1a", 0.0022, 0.4958, 0.5035], ["Y", "1a", 0.2469, 0.2236, 0.4767], ["Y", "1a", 0.2548, 0.7129, 0.9662], ["Y", "1a", 0.468, 0.6835, 0.724], ["Y", "1a", 0.5, 0.4378, 0.9396], ["Y", "1a", 0.5421, 0.2554, 0.2214], ["Y", "1a", 0.7157, 0.9709, 0.1839], ["Y", "1a", 0.7513, 0.2195, 0.9732], ["Y", "1a", 0.7532, 0.7172, 0.4664], ["Y", "1a", 0.9682, 0.1847, 0.7167], ["O", "1a", 0.0151, 0.2586, 0.9928], ["O", "1a", 0.022, 0.7472, 0.9556], ["O", "1a", 0.0258, 0.4427, 0.7256], ["O", "1a", 0.2104, 0.4478, 0.4688], ["O", "1a", 0.2231, 0.2382, 0.7197], ["O", "1a", 0.2451, 0.6814, 0.1925], ["O", "1a", 0.2619, 0.7468, 0.7418], ["O", "1a", 0.2917, 0.0027, 0.4836], ["O", "1a", 0.2969, 0.2114, 0.246], ["O", "1a", 0.4805, 0.9882, 0.1924], ["O", "1a", 0.4921, 0.1882, 0.9511], ["O", "1a", 0.4953, 0.6878, 0.9842], ["O", "1a", 0.5096, 0.4567, 0.701], ["O", "1a", 0.5253, 0.4937, 0.2019], ["O", "1a", 0.5347, 0.7277, 0.5227], ["O", "1a", 0.7065, 0.9496, 0.9294], ["O", "1a", 0.7193, 0.1854, 0.7108], ["O", "1a", 0.7424, 0.4787, 0.4911], ["O", "1a", 0.7683, 0.9591, 0.4349], ["O", "1a", 0.7707, 0.4805, 0.0073], ["O", "1a", 0.798, 0.2522, 0.2419], ["O", "1a", 0.9768, 0.9456, 0.7268], ["O", "1a", 0.98, 0.9919, 0.2482], ["O", "1a", 0.9807, 0.6994, 0.435]], "relaxed_in": "r²SCAN", "before_relaxation": {"source": "a guess, made by putting other elements into another crystal's structure, and relaxing or resizing it with learned potentials", "space_group": "P1", "cell": {"a": 9.415, "b": 9.431, "c": 9.436, "alpha": 109.51, "beta": 109.36, "gamma": 109.4}, "sites": [["La", "1a", 0, 0, 0], ["La", "1a", 0.0274, 0.7498, 0.2205], ["La", "1a", 0.2246, 0.9699, 0.6982], ["La", "1a", 0.2858, 0.4692, 0.2542], ["La", "1a", 0.5044, 0.9426, 0.4376], ["La", "1a", 0.7761, 0.4646, 0.7442], ["Y", "1a", 0.0014, 0.4959, 0.5028], ["Y", "1a", 0.2465, 0.2244, 0.4775], ["Y", "1a", 0.2536, 0.7121, 0.9656], ["Y", "1a", 0.4676, 0.6845, 0.7239], ["Y", "1a", 0.5001, 0.4389, 0.9406], ["Y", "1a", 0.5409, 0.2556, 0.2213], ["Y", "1a", 0.7152, 0.9715, 0.1838], ["Y", "1a", 0.7505, 0.2201, 0.9729], ["Y", "1a", 0.7529, 0.7176, 0.4664], ["Y", "1a", 0.9673, 0.185, 0.717], ["O", "1a", 0.0144, 0.2589, 0.9932], ["O", "1a", 0.0217, 0.7479, 0.9554], ["O", "1a", 0.0241, 0.4423, 0.7254], ["O", "1a", 0.2092, 0.4479, 0.4683], ["O", "1a", 0.2223, 0.2388, 0.7204], ["O", "1a", 0.2444, 0.6815, 0.1926], ["O", "1a", 0.261, 0.7466, 0.7419], ["O", "1a", 0.2915, 0.0032, 0.4842], ["O", "1a", 0.2976, 0.2126, 0.2482], ["O", "1a", 0.4783, 0.988, 0.1908], ["O", "1a", 0.4919, 0.1886, 0.9511], ["O", "1a", 0.495, 0.6884, 0.985], ["O", "1a", 0.509, 0.4574, 0.701], ["O", "1a", 0.5246, 0.4939, 0.2019], ["O", "1a", 0.5348, 0.7276, 0.523], ["O", "1a", 0.7056, 0.9505, 0.9287], ["O", "1a", 0.7176, 0.1853, 0.7104], ["O", "1a", 0.7422, 0.4798, 0.4916], ["O", "1a", 0.7666, 0.959, 0.4346], ["O", "1a", 0.7709, 0.4815, 0.0074], ["O", "1a", 0.7973, 0.2532, 0.2417], ["O", "1a", 0.9766, 0.9458, 0.7273], ["O", "1a", 0.9795, 0.9925, 0.2478], ["O", "1a", 0.9798, 0.6999, 0.4341]]}}, "notes_on_the_results": {"notes": ["Through its 6 O, each La shares edges with 1 to 4 La and 2 to 5 Y, and corners with 1 to 2 La (La–O–La 117 to 121°) and 4 to 5 Y. Through its 6 O, each Y shares edges with 1 to 4 La and 2 to 5 Y, and corners with 1 to 4 La and 2 to 5 Y (Y–O–Y 120 to 131°).", "Another structure of this formula, one built by analogy in space group I2_12_12_1, lies 2 meV per atom above the crystal, which counts as a tie, and has nearly the same volume.", "The relaxed crystal is itself among the listed phases, one built by analogy with a form of Gd₃Y₅O₁₂.", "No moments survive from a start with parallel spins.", "The band gap is indirect, from the zone-boundary point k = (0.5, −0.5, 0.5) to Γ. The least direct gap lies at Γ. Here k is in the reciprocal axes of the conventional cell."]}, "run_times": {"relaxation_and_ground_state": ["The learned potential PET-MAD, first guess at the structure, which DFT may not use (40 atoms): 12 s on 4 vCPUs (Intel Xeon).", "r²SCAN single point, 2 runs (40 atoms): 36 s (3×3×3 k-mesh, spin-polarised) and 41 s (4×4×4 k-mesh) on 16 vCPUs (AMD EPYC).", "r²SCAN relaxation (40 atoms, 3×3×3 k-mesh, 5 steps): 35 s on 16 vCPUs (AMD EPYC).", "r²SCAN single point with band energies, 2 runs (40 atoms, 3×3×3 k-mesh): 40 s (bands at 29 k-points) and 62 s (bands at 80 k-points) on 16 vCPUs (AMD EPYC).", "Together these used 58 vCPU-minutes."]}}